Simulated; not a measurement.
{"formula": "MgVTeO6", "space_group": "P-31c", "property": "magnetic ordering temperature, exchange couplings and magnons", "method": {"name": "r²SCAN fit to collinear orders' energies, with a classical Monte Carlo", "program": "The DFT code and UppASD 6.0.2", "known_error": "On insulators in our tests, it came within a quarter of the measured ordering temperature for 8 of 17, and was mostly too high."}, "notes": ["These values belong to the calculated collinear order, which may well not be the real one, and another order would have others.", "The couplings are from the energies of collinear orders, with the relaxed crystal held. 11 runs were made, in cells of up to 36 atoms. The k-meshes have 48 to 144 points. The order's distortion, which is averaged out of the structure, is left out of these runs too. It lowers the calculated order, so the model can understate that order's stability and its ordering temperature.", "The Curie–Weiss temperature is much rougher than an ordering temperature, and can have the wrong sign where couplings compete.", "With the same couplings, quantum spins S would have mean-field and Curie–Weiss temperatures (S + 1)/S times as large as these classical ones.", "The values leave out spin–orbit coupling.", "The remaining notes are on the crystal's structure and ground state.", "r²SCAN can choose the wrong magnetic order, or give one to a crystal that really has none."], "caution": "Some of these results are doubtful; see the notes after them.", "structure": {"cell": {"a": 5.038, "c": 9.031}, "sites": [["Mg", "2b", 0, 0, 0], ["V", "2c", "1/3", "2/3", 0.25], ["Te", "2d", "2/3", "1/3", 0.25], ["O", "12i", 0.0006, 0.3556, 0.6347]], "relaxed_in": "r²SCAN", "starting_structure": "a calculated one from the Alexandria database"}, "values": {"curie_temperature_K": null}, "ground_state": {"method": "r²SCAN", "program": "dft", "energy_above_hull_meV_per_atom": 81, "magnetic_order": "ferromagnetic", "kind_of_order_is_decided_in_this_method": false}, "notes_on_the_results": {"notes": ["Those differ slightly, which adds to the error of any difference between the runs, and can by itself fail a check.", "The fit is too poor for any of the figures below to be given as a value. Such a misfit comes from couplings of more than two spins, from orbitals that are filled differently in different orders, or from longer couplings than could be fitted.", "They are fitted to E = −Σ J e·e over pairs of unit vectors, so a positive J favours parallel spins. There are 4 couplings, out to 9.0 Å, which take in those of longer bonds. Of the couplings, 3 are too small to tell from none, and taken as none. The fit has no separate term for 3 bonds within that reach, the shortest at 8.73 Å, so their couplings are either missing or taken in by others. The fit misses the energies by 14 meV per spin, where those energies span 62 meV per spin. The spins are V 1.0 μB, by the orders' net moments.", "The chief couplings in meV, each with the first atom's number of such neighbours: V–V +8.3 (6 at 5.04 Å).", "All of one atom's couplings add up to: V +50.0 meV.", "In the model this order is stable against every small turn, so no spiral, canting or other order lies lower.", "In a classical Monte Carlo (UppASD) it orders at 96 K, against 193 K in mean field. In one direction its order has next to no stiffness, since its layers or chains are hardly coupled or since couplings cancel, and a lone layer or chain of such spins never quite orders. So the Monte Carlo's figure is only an estimate: the temperature at which the order spreads across the finite sample that was simulated, or across one of its layers. Whether and where the real crystal orders would depend on its anisotropy and on quantum fluctuations, which are left out. The Curie–Weiss temperature is +193 K for these classical spins.", "Magnons, by UppASD's linear spin-wave theory without anisotropy: their band is 150 meV wide, and some spins twist almost freely, at least in one direction, so no stiffness is given for the long waves.", "The remaining notes are on the crystal's structure and ground state.", "The magnetic order is undecided, since the lowest states are too close to rank with confidence.", "The gap depends on the order: in r²SCAN and on the same k-points, another state, with opposed spins and no net moment, has a gap that is 0.05 eV wider.", "A distortion to a lower symmetry strains the crystal by up to 2.0% and shifts atoms by up to 0.05 Å, which is averaged out in the structure that is given.", "Without a U, the gap in r²SCAN of a compound with moments on an open d shell can be several times too narrow."]}, "run_times": {"this_property": ["r²SCAN single point, 2 runs (18 atoms, 144 k-points, spin-polarised): 72 s to 3.8 min each on 4 vCPUs (AMD EPYC).", "r²SCAN single point, 6 runs (36 atoms, spin-polarised): from 32 s to 6.2 min (both of those: 54 k-points) on 16 vCPUs (AMD EPYC), summing to 12 min.", "r²SCAN single point, 3 runs (36 atoms, spin-polarised): from 16 s to 27 s (both of those: 48 k-points) on 16 vCPUs (AMD EPYC), summing to 60 s.", "UppASD, classical Heisenberg Monte Carlo temperature scan with the model's ground state and spin waves (2 spins and 6 couplings per cell, supercells of some thousands of spins): 28 s on 16 vCPUs (AMD EPYC).", "Together these used 3.9 vCPU-hours."]}}